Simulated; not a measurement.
{"formula": "GaBF4", "space_group": "I-42m", "property": "piezoelectric response", "method": {"name": "r²SCAN, from the Berry phases and stresses of strained cells, the Born charges and the vibrations at Γ, at 0 K", "program": "dft", "known_error": "In our tests of r²SCAN on three crystals like wurtzite, d₃₃ was 2 to 20% from the measured one, and a soft crystal's coefficients, or those whose electrons' and atoms' parts largely cancel, can be much further off."}, "notes": ["The remaining notes are on the crystal's structure and ground state.", "The gap of a halide in r²SCAN is typically 25 to 35% too narrow, by our tests."], "caution": "The crystal's structure or ground state is in some doubt; see the notes after the results.", "structure": {"cell": {"a": 5.218, "c": 6.757}, "sites": [["Ga", "2a", 0, 0, 0], ["B", "2b", 0, 0, 0.5], ["F", "8i", 0.1544, 0.1544, 0.3787]], "relaxed_in": "r²SCAN", "starting_structure": "a calculated one, made by putting other elements into a structure from the Materials Project or the Crystallography Open Database and relaxing it with the learned potential PET-OMat"}, "values": {"largest_longitudinal_e_C_per_m2": null, "largest_longitudinal_d_pC_per_N": null, "largest_shear_d_pC_per_N": null, "size_of_hydrostatic_d_pC_per_N": null, "largest_longitudinal_g_mV_m_per_N": null, "largest_thickness_coupling_k2_percent": null, "largest_shear_thickness_coupling_k2_percent": null, "largest_clamped_film_e31f_C_per_m2": null, "largest_harvesting_figure_GPa": null, "e_C_per_m2": null, "d_pC_per_N": null}, "ground_state": {"method": "r²SCAN", "program": "dft", "energy_above_hull_meV_per_atom": 29, "magnetic_order": "none"}, "notes_on_the_results": {"notes": ["No reliable coefficients were found. A vibration at Γ is imaginary, at 41i cm⁻¹, so in r²SCAN the crystal would distort, unless zero-point motion or heat holds it. The response to a strain is given only at a minimum. That vibration's kinetic energy is 99% F. Moving the atoms along the vibration at 41i cm⁻¹ would lower the space group to Cm or C2, or further, depending on how its components are combined.", "The remaining notes are on the crystal's structure and ground state.", "Another structure of this formula, one built by analogy with a form of InBF₄, in space group Pnma, lies 18 meV per atom below the crystal."]}, "run_times": {"this_property": ["r²SCAN DFPT Γ-point phonons, permittivity and Born charges with their ground state (6 atoms, 5×5×5 k-mesh, further k-points of its own for the field's response): 18 s on 4 vCPUs (AMD EPYC 9R45)."]}}